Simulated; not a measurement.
{"formula": "Fr2NaGaF6", "space_group": "R-3m", "property": "spin–orbit splittings at the band edges", "method": {"name": "r²SCAN with spin–orbit coupling", "program": "dft", "known_error": "In our tests on 11 semiconductors with no atom heavier than tellurium, r²SCAN's split-off energies were typically 5% under the measured ones (in Carrier and Wei, arXiv:cond-mat/0403409), while its gaps are usually too narrow, and its spin splittings have had only one test against measurement (Sakano et al., arXiv:1205.3005)."}, "notes": ["The bands, and so the gap, were made self-consistent with spin–orbit coupling, with no atom moved.", "The crystal has an inversion, which with time reversal keeps every level twofold, so no band's spins are split.", "Coordinates of k are in the reciprocal axes of the conventional cell.", "The remaining notes are on the crystal's structure and ground state.", "Nearly all the compounds of Fr from which the hull is built are copies of like elements' compounds, so a missing competing phase is likelier than usual.", "The gap of a halide in r²SCAN is typically 25 to 35% too narrow, by our tests.", "With spin–orbit coupling a gap in r²SCAN is usually too narrow, so it needn't be nearer the real one than the gap without."], "structure": {"cell": {"a": 6.337, "c": 30.437}, "sites": [["Fr", "6c", 0, 0, 0.128], ["Fr", "6c", 0, 0, 0.2819], ["Na", "6c", 0, 0, 0.4029], ["Ga", "3a", 0, 0, 0], ["Ga", "3b", 0, 0, 0.5], ["F", "18h", 0.1382, 0.8618, 0.4622], ["F", "18h", 0.1441, 0.8559, 0.0356]], "relaxed_in": "r²SCAN", "starting_structure": "a guess, made by putting other elements into another crystal's structure, with its cell estimated from like compounds, by learned potentials and a fit to DFT's volumes"}, "values": {"r²SCAN_gap_without_the_coupling_eV": 6.78, "r²SCAN_gap_with_the_coupling_eV": 6.46, "valence_top_at": "zone-boundary point k = (0, 0, 1.5)", "conduction_bottom_at": "Γ", "valence_spin_splitting_meV": 0, "valence_spin_splitting_coefficient_α_eV_Å": 0, "conduction_spin_splitting_meV": 0, "conduction_spin_splitting_coefficient_α_eV_Å": 0}, "ground_state": {"method": "r²SCAN", "program": "dft", "energy_above_hull_meV_per_atom": 0, "magnetic_order": "none"}, "notes_on_the_results": {"notes": ["Without the coupling, neither edge is a threefold level that lies clear of the other bands, so no split-off energy is given."]}, "run_times": {"this_property": ["r²SCAN+SOC single point with band energies (20 atoms, 32 k-points, with a search for the band edges over many further k-points): 7.2 min on 16 vCPUs (Intel Xeon)."]}}